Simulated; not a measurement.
{"formula": "K2PdSe2", "space_group": "Immm", "property": "surface energy and band edges", "of": {"face": "(0 0 1)", "termination": "K, with PdSe2 at 1.88 Å beneath it as cut"}, "method": {"name": "r²SCAN+rVV10 on a slab, with HSE06 for the band edges that are marked so", "program": "dft", "known_error": "In our tests on ten faces, ionisation energies were on average 0.4 eV off in HSE06 and 0.8 in r²SCAN, and up to 1.1 and 1.7 too low (MgO), and seven faces' affinities 0.3 and 0.4 eV off on average, and up to 0.9 and 1.2; the surface energy is untested."}, "notes": ["The band edges are the crystal's own, and leave out the face's states in the gap.", "The cut breaks 14.5 K–Se (3.33 Å) bonds per nm², for the two new faces together.", "The slab is bare and stoichiometric. A learned potential (PET-OMat) chose its cut and starting positions, from which r²SCAN+rVV10 relaxed it, with its middle held. A reconstruction may have been missed."], "caution": "The crystal's structure or ground state is in some doubt; see the notes after the results.", "structure": {"cell": {"a": 3.752, "b": 7.364, "c": 9.572}, "sites": [["K", "4i", 0, 0, 0.3033], ["Pd", "2b", 0, 0.5, 0.5], ["Se", "4g", 0, 0.2227, 0]], "relaxed_in": "r²SCAN+rVV10", "starting_structure": "a calculated one from the Materials Project", "slab": {"atoms": 25, "thickness_A": 23.9, "surface_cell": {"a": 3.75, "b": 7.36, "gamma": 90.0}}}, "values": {"surface_energy_J_per_m2": 0.52, "ionisation_energy_eV": 2.56, "electron_affinity_eV": 1.53, "ionisation_energy_hse06_eV": 2.84, "electron_affinity_hse06_eV": 1.19, "gap_at_face_eV": 0.93, "filled_surface_states_above_valence_top_eV": 0.11, "tensile_surface_stress_averaged_over_directions_N_per_m": 0.1, "outer_atoms_move_out_from_slab_middle_A": {"K": -0.27}}, "ground_state": {"method": "r²SCAN+rVV10", "program": "dft", "energy_above_hull_meV_per_atom": 0, "magnetic_order": "none"}, "notes_on_the_results": {"notes": ["The remaining notes are on the crystal's structure and ground state.", "Learned potentials relaxed some other structures of this formula and put them higher, and DFT didn't calculate them, so one may still be lower.", "At its size, the gap in r²SCAN+rVV10 is typically 20 to 40% too narrow, by our tests, and can be under half the real one."]}, "run_times": {"this_property": ["The learned potential PET-OMat, first guess at the structure, which DFT may not use (5 atoms): 13 s on 4 vCPUs (Intel Xeon).", "The learned potential PET-OMat, screening and relaxations of candidate slabs, 3 runs (at most 128 atoms): from 25 s (1 face) to 88 s (13 faces) on 16 vCPUs (AMD EPYC), summing to 2.4 min.", "r²SCAN+rVV10 relaxation in a fixed cell, 6 runs (cell with vacuum): from 11 s (15 atoms, 15 k-points, 4 steps) to 33 s (30 atoms, 18 k-points, 5 steps) on 16 vCPUs (AMD EPYC), summing to 97 s.", "r²SCAN+rVV10 single point, 4 runs (cell with vacuum): from 12 s (15 atoms, 36 k-points) to 27 s (30 atoms, 24 k-points) on 16 vCPUs (AMD EPYC), summing to 65 s.", "r²SCAN+rVV10 single point, 8 runs: from 6 s (5 atoms, 108 k-points) to 37 s (25 atoms, 18 k-points, cell with vacuum) on 4 vCPUs (AMD EPYC), summing to 2.5 min.", "r²SCAN+rVV10 single point with band energies, 3 runs (cell with vacuum): from 24 s (25 atoms, 18 k-points, bands at 26 k-points) to 33 s (30 atoms, 24 k-points, bands at 21 k-points) on 16 vCPUs (AMD EPYC), summing to 83 s.", "r²SCAN+rVV10 single point with band energies, 2 runs (5 atoms, bands at 1 k-point): 7 s (81 k-points) and 8 s (135 k-points) on 4 vCPUs (AMD EPYC).", "HSE06 single point with band energies (5 atoms, 135 k-points, bands at 7 k-points): 18 s on 16 vCPUs (AMD EPYC).", "HSE06 single point, 3 runs (cell with vacuum): from 23 s (15 atoms, 8 k-points) to 64 s (20 atoms, 10 k-points) on 16 vCPUs (AMD EPYC), summing to 2.0 min.", "Together these used 2.5 vCPU-hours.", "These runs were for 3 cuts of its faces together."]}}